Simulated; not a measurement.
{"formula": "PbPu2O6", "space_group": "C2/m", "property": "band gap", "method": {"name": "HSE06, without phonons or spin–orbit coupling", "program": "dft", "known_error": "We have no test on such magnets, and in our tests on four magnetic dioxides of actinides HSE06 missed the measured gap by 0.3 eV on average."}, "notes": ["Whether the gap is direct is judged in the zone of the magnetic cell, which is twice as large as the crystal's primitive cell and folds its bands.", "Spin–orbit coupling, which is left out, splits a partly filled f shell, and may change this gap markedly.", "The remaining notes are on the crystal's structure and ground state.", "A partly filled 5f shell has several states in r²SCAN, and a calculation can end in one that is up to 0.1 eV per atom above the lowest, with another gap and another ranking of the magnetic orders.", "r²SCAN puts the filled 5f levels of plutonium too high and the empty ones too low, so the real gap may be much wider than r²SCAN's, as it was by 1.5 to 2 eV in our tests of three dioxides.", "r²SCAN can choose the wrong magnetic order, or give one to a crystal that really has none."], "caution": "The crystal's structure or ground state is in some doubt; see the notes after the results.", "structure": {"cell": {"a": 11.691, "b": 4.314, "c": 7.696, "beta": 125.82}, "sites": [["Pb", "2a", 0, 0, 0], ["Pu", "4i", 0.1775, 0, 0.6027], ["O", "4i", 0.0073, 0, 0.6773], ["O", "4i", 0.2756, 0, 0.4138], ["O", "4i", 0.3457, 0, 0.8836]], "relaxed_in": "r²SCAN", "starting_structure": "a calculated one from the Alexandria database"}, "values": {"band_gap_eV": 3.04, "gap_type": "direct", "least_direct_gap_eV": 3.04, "band_gap_with_spin_orbit_eV": null}, "ground_state": {"method": "r²SCAN", "program": "dft", "energy_above_hull_meV_per_atom": 117, "band_gap_eV": 1.2, "band_gap_with_spin_orbit_eV": 1.16, "magnetic_order": "antiferromagnetic"}, "notes_on_the_results": {"notes": ["HSE06 with spin–orbit coupling isn't set up here for magnets. The change that the coupling makes in r²SCAN would leave a gap of 3.00 eV, but what it does to this partly filled shell there needn't hold in HSE06.", "The remaining notes are on the crystal's structure and ground state.", "The ground state's moments on plutonium are the spins alone, without the orbital moments that spin–orbit coupling brings. The real moments on plutonium, and their order, may be quite different, or they may vanish."]}, "run_times": {"this_property": ["HSE06 single point with band energies, 2 runs (18 atoms, 24 k-points, bands at 5 k-points, spin-polarised): 5.5 to 8.3 min each on 16 vCPUs.", "PBEsol+U single point, 2 runs (18 atoms, 12 k-points, spin-polarised): 39 to 41 s each on 4 vCPUs (Intel Xeon).", "PBEsol+U search for the lowest filling of the orbitals (18 atoms, 12 k-points, spin-polarised, light settings): 2.5 min on 4 vCPUs (Intel Xeon).", "Together these used 3.9 vCPU-hours."]}}